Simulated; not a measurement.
{"formula": "Rb3Pm2TmTe6", "space_group": "C2/m", "property": "effective masses", "method": {"name": "r²SCAN+rVV10 without spin–orbit coupling or phonons, as the bare bands' conductivity masses, averaged over each edge's carriers at 300 K", "program": "Our DFT code and BoltzTraP2 26.3.1", "known_error": "We have no test with 4f electrons in the core, and in our tests against HSE06 with spin–orbit coupling, r²SCAN's mean masses were 8% off for the electrons of 12 semiconductors and 13% off for the holes of nine, which were mostly too light."}, "notes": ["A carrier's mass is the harmonic mean over directions.", "The distance to the next band is the least at one k-point, among the states within 0.1 eV of the edge.", "Spin–orbit coupling on its heavy atoms can change the masses markedly.", "Real 4f levels, which are left out, can lie within the gap, and then take the place of a band edge.", "Coordinates of k are in the reciprocal axes of the conventional cell.", "The remaining notes are on the crystal's structure and ground state.", "Pm and Tm are calculated as trivalent, with their 4f electrons held in the core, so those moments and levels are left out. Their PAW files are pslibrary's, regenerated with an added f projector that was set by agreement with VASP.", "Tm's empty 4f level may really lie below the conduction band, and narrow the gap.", "The ground state leaves out spin–orbit coupling, which may narrow its gap.", "The gap in r²SCAN+rVV10 is typically 20 to 30% too narrow, by our tests."], "structure": {"cell": {"a": 7.848, "b": 13.594, "c": 8.836, "beta": 107.23}, "sites": [["Rb", "2a", 0, 0, 0], ["Rb", "4g", 0, 0.3302, 0], ["Pm", "4h", 0, 0.1662, 0.5], ["Tm", "2d", 0, 0.5, 0.5], ["Te", "4i", 0.2442, 0, 0.705], ["Te", "8j", 0.23, 0.3378, 0.7036]], "relaxed_in": "r²SCAN+rVV10", "starting_structure": "a calculated one from the Alexandria database"}, "values": {"electron_mass_mₑ": 0.5, "electron_masses_by_direction_mₑ": {"along a": 0.43, "along b": 0.43, "normal to the ab plane": 0.73}, "electron_density_of_states_mass_mₑ": 1.3, "effective_density_of_conduction_states_at_300_K_per_cm3": 3.9e+19, "conduction_bottom_at": "zone-boundary point k = (0, 1, 0)", "distance_to_the_next_conduction_band_eV": 0.19, "hole_mass_mₑ": 0.54, "hole_masses_by_direction_mₑ": {"along a": 0.38, "along b": 0.39, "normal to the ab plane": 2.5}, "hole_density_of_states_mass_mₑ": 1.0, "effective_density_of_valence_states_at_300_K_per_cm3": 2.6e+19, "valence_top_at": "Γ", "distance_to_the_next_valence_band_eV": 0.0}, "ground_state": {"method": "r²SCAN+rVV10", "program": "our DFT code", "energy_above_hull_meV_per_atom": 2, "magnetic_order_without_4f_moments": "none"}, "notes_on_the_results": {"notes": ["Two bands meet at the valence top, to within 5 meV."]}, "run_times": {"this_property": ["Our DFT code, r²SCAN+rVV10 single point with band energies, 6 runs (12 atoms, 3×3×3 k-mesh): from 11 s (bands at 39 k-points) to 32 s (bands at 320 k-points) on 16 vCPUs (Intel Xeon), summing to 2.5 min.", "BoltzTraP2, band interpolation and Boltzmann transport (12 atoms, 6 bands, 794 irreducible k-points): 19 s on 4 vCPUs (AMD EPYC).", "Together these used 41 vCPU-minutes."]}}